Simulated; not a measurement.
{"material": "amorphous Al₅₆Si₄₄ oxide", "family": "silicate glasses and oxynitrides", "design": {"base": "Si", "second": "Al", "second_percent": 56, "third": null, "third_percent": 0, "fourth": null, "fourth_percent": 0, "nitrogen": 0}, "nominal_atomic_percent": {"Al": 20.59, "O": 63.24, "Si": 16.18}, "method": "One cell of this glass, which learned potentials quenched from the melt and DFT then relaxed. One cell's values scatter about the glass's. Springs kept the hot anions from pairing. So fast a quench leaves more disorder than a real glass has, and the composition may really crystallise or unmix. VASP then calculated the cells in r²SCAN+rVV10 at one k-point, without spin. A cell counts as relaxed if no force is over 0.15 eV/Å. A learned potential proposes how the ions follow a strain or a field, and directions in which it slides are pinned. That can leave one cell's modulus a fifth too high. The moduli are Voigt's averages, an upper bound. Neighbours are counted within 1.32 times the cation's usual distance to its three nearest anions, and their means are over the cations. The mean bond length averages each kind of bond's median. The formation energy is from the elements' crystals and molecules, whose runs had their own cutoff and k-meshes, with no correction. The electrons' responses are plain r²SCAN's. The spectrum is of independent electrons on a finer mesh, with the empty bands raised by HSE06's shift. Tauc's line is fitted where α is 30,000 to 200,000 per cm, and no gap is given where it ends well below the cells' lowest transitions. The index is at 633 nm, from ε∞ in a finite field, with that spectrum's dispersion.", "check_against_measurements": {"summary": "Against measurements on dense films and bulk glasses of oxides and oxynitrides, this method's mean error, and its root-mean-square error in a change, were: density 1% low and 5% (45 cases); Young's modulus 18% low and 21% (29 cases); index 1% high and 3% (34 cases); dielectric constant κ 3% low and 37% (76 cases); Tauc gap 13% low and 23% (31 cases, and 1 with no value). Over amorphous materials of all sorts, they were 1% high and 2% for 50 bond lengths, and 1% high and 13% for 53 coordination numbers. No formation energy or thermal conductivity was compared.", "properties": {"density": {"bar": "met", "least_change_taken_as_resolved": "12%"}, "Young's modulus": {"bar": "missed, with an error in a change of 21% (23% among films), against a bar of 11% and 64% for predicting no change", "least_change_taken_as_resolved": "26%"}, "refractive index": {"bar": "missed, with an error in a change of 4.1% among films, against a bar of 3.5% and 19% for predicting no change", "least_change_taken_as_resolved": "7%"}, "dielectric constant κ": {"bar": "missed, with an error in a change of 37% (45% among films), against a bar of 15% and 90% for predicting no change", "least_change_taken_as_resolved": "57%"}, "Tauc gap": {"bar": "missed, with an error in a change of 23%, against a bar of 9% and 39% for predicting no change", "least_change_taken_as_resolved": "26%"}, "mean bond length": {"bar": "missed, with an error in a change of 2.7% among films, against a bar of 2% and 22% for predicting no change", "least_change_taken_as_resolved": "4%"}, "mean coordination number": {"bar": "missed, with an error in a change of 13% (15% among films), against a bar of 10% and 69% for predicting no change", "least_change_taken_as_resolved": "17%"}}}, "atoms_in_the_cell": {"Al": 20, "O": 62, "Si": 16}, "density_g_per_cm3": 2.74, "youngs_modulus_gpa": 102.816, "mean_coordination": 4.278, "mean_bond_length_angstrom": 1.729, "formation_energy_ev_per_atom": -3.056, "bulk_modulus_gpa": 73.329, "shear_modulus_gpa": 40.596, "failures": [], "structure_from_the_learned_potential": {"cubic_cell_side_angstrom": 10.707, "positions_angstrom": {"Al": [[1.396, 3.85, 5.869], [2.23, 5.978, 7.809], [1.606, 8.975, 0.802], [3.792, 3.596, 10.506], [4.258, 0.413, 7.577], [10.205, 5.65, 8.726], [4.948, 10.399, 1.469], [9.125, 2.703, 9.251], [7.941, 0.749, 1.24], [9.43, 5.296, 5.414], [10.12, 10.667, 10.363], [7.23, 9.039, 1.0], [1.557, 6.393, 0.119], [9.215, 8.042, 10.365], [1.28, 3.474, 9.296], [6.937, 9.371, 8.486], [7.962, 6.493, 7.425], [6.98, 5.147, 4.579], [7.89, 2.463, 5.97], [0.196, 5.819, 3.214]], "O": [[6.208, 9.591, 5.094], [9.579, 5.38, 7.147], [0.59, 2.343, 5.982], [1.56, 4.309, 7.673], [10.632, 0.068, 7.026], [10.045, 9.342, 9.166], [5.135, 1.522, 8.642], [0.296, 9.559, 4.476], [7.438, 10.381, 2.724], [1.88, 9.187, 2.451], [2.029, 6.869, 6.354], [4.246, 6.202, 1.708], [9.054, 9.914, 0.849], [0.309, 7.781, 0.406], [3.06, 3.808, 5.563], [5.22, 3.345, 0.73], [8.215, 7.453, 1.18], [5.37, 4.645, 4.719], [7.197, 5.869, 3.037], [4.648, 7.63, 5.954], [1.6, 5.99, 2.052], [7.868, 6.255, 5.632], [10.24, 4.1, 9.614], [5.356, 8.579, 1.202], [3.878, 6.213, 8.131], [10.189, 6.983, 4.387], [4.13, 0.567, 5.884], [7.839, 0.999, 5.038], [5.346, 9.676, 7.667], [1.054, 6.411, 9.077], [7.491, 4.905, 0.647], [0.441, 1.957, 8.731], [3.118, 6.612, 4.055], [8.17, 10.317, 7.73], [9.664, 5.436, 2.091], [9.08, 2.298, 7.431], [8.542, 9.075, 4.566], [4.623, 10.588, 3.141], [5.296, 6.583, 10.157], [1.181, 10.58, 10.673], [2.308, 0.629, 3.997], [3.596, 10.706, 0.429], [2.353, 4.692, 10.415], [6.97, 8.028, 7.255], [2.582, 2.287, 10.133], [6.556, 2.949, 6.989], [8.288, 3.899, 4.993], [2.895, 7.752, 0.203], [7.562, 2.415, 1.572], [4.557, 2.241, 3.992], [3.302, 4.205, 3.013], [9.178, 1.413, 10.447], [6.626, 5.565, 8.087], [7.455, 8.713, 9.958], [9.859, 8.36, 6.649], [2.742, 9.004, 4.961], [0.341, 4.738, 4.684], [8.96, 6.806, 9.081], [7.24, 3.019, 9.614], [6.453, 0.019, 0.569], [4.865, 4.039, 9.016], [2.821, 0.145, 8.543]], "Si": [[2.603, 0.608, 10.046], [8.149, 5.906, 1.778], [3.105, 5.756, 2.729], [7.504, 10.29, 4.353], [5.77, 8.698, 6.336], [10.622, 1.653, 7.211], [4.48, 7.344, 0.607], [4.121, 3.727, 4.381], [3.125, 7.515, 5.386], [9.633, 9.663, 7.606], [6.828, 3.437, 0.606], [1.79, 9.805, 3.924], [5.985, 2.852, 8.452], [5.221, 5.713, 8.777], [9.937, 8.477, 4.99], [3.935, 0.783, 4.298]]}}, "structure_relaxed_by_dft": {"cubic_cell_side_angstrom": 10.628, "positions_angstrom": {"Al": [[1.398, 3.806, 5.828], [2.206, 5.934, 7.742], [1.607, 8.909, 0.812], [3.755, 3.57, 10.442], [4.201, 0.405, 7.525], [10.128, 5.607, 8.675], [4.946, 10.342, 1.445], [9.044, 2.685, 9.162], [7.899, 0.78, 1.17], [9.378, 5.266, 5.366], [10.06, 10.606, 10.287], [7.214, 8.998, 1.062], [1.552, 6.346, 0.12], [9.159, 7.989, 10.308], [1.263, 3.437, 9.242], [6.856, 9.329, 8.485], [7.924, 6.45, 7.385], [6.928, 5.142, 4.559], [7.817, 2.436, 5.894], [0.213, 5.74, 3.171]], "O": [[6.148, 9.506, 5.077], [9.515, 5.324, 7.1], [0.598, 2.3, 5.914], [1.545, 4.262, 7.627], [10.544, 0.039, 6.947], [9.974, 9.273, 9.106], [5.061, 1.504, 8.602], [0.28, 9.494, 4.456], [7.303, 10.242, 2.647], [1.881, 9.117, 2.457], [1.986, 6.796, 6.277], [4.255, 6.116, 1.663], [9.019, 9.867, 0.882], [0.309, 7.724, 0.418], [3.067, 3.736, 5.566], [5.172, 3.309, 0.752], [8.191, 7.411, 1.206], [5.319, 4.662, 4.699], [7.128, 5.834, 3.008], [4.619, 7.539, 5.925], [1.601, 5.943, 2.02], [7.825, 6.248, 5.59], [10.155, 4.068, 9.563], [5.346, 8.529, 1.225], [3.845, 6.183, 8.072], [10.116, 6.903, 4.337], [4.11, 0.594, 5.842], [7.774, 0.984, 4.937], [5.274, 9.594, 7.642], [1.047, 6.383, 9.006], [7.423, 4.896, 0.608], [0.409, 1.924, 8.673], [3.126, 6.617, 3.986], [8.084, 10.259, 7.689], [9.597, 5.346, 2.059], [8.998, 2.276, 7.349], [8.459, 8.977, 4.462], [4.579, 10.5, 3.11], [5.305, 6.581, 10.054], [1.177, 10.509, 10.62], [2.283, 0.667, 3.966], [3.591, 10.598, 0.402], [2.328, 4.661, 10.35], [6.917, 7.969, 7.261], [2.554, 2.266, 10.063], [6.469, 2.892, 6.906], [8.224, 3.883, 4.942], [2.893, 7.699, 0.208], [7.535, 2.427, 1.59], [4.587, 2.233, 3.944], [3.256, 4.163, 3.015], [9.081, 1.405, 10.359], [6.592, 5.481, 8.001], [7.42, 8.667, 9.933], [9.729, 8.27, 6.594], [2.73, 8.975, 4.972], [0.362, 4.682, 4.639], [8.887, 6.759, 9.026], [7.174, 2.992, 9.536], [6.409, 0.075, 0.497], [4.815, 4.014, 8.958], [2.753, 0.129, 8.457]], "Si": [[2.581, 0.593, 9.967], [8.093, 5.861, 1.761], [3.105, 5.713, 2.695], [7.413, 10.187, 4.283], [5.724, 8.614, 6.324], [10.539, 1.621, 7.139], [4.482, 7.301, 0.601], [4.11, 3.699, 4.366], [3.102, 7.467, 5.346], [9.538, 9.579, 7.552], [6.776, 3.419, 0.607], [1.775, 9.756, 3.919], [5.92, 2.827, 8.382], [5.195, 5.678, 8.698], [9.844, 8.394, 4.936], [3.917, 0.795, 4.258]]}}, "run_times": ["melt and quench on the learned potential PET-MAD-S 1.6 (with VASP's single points, to correct its pressure), 5 runs (98 atoms): 3,526 to 5,509 s each on 4 vCPUs (AMD EPYC, Intel Xeon).", "r²SCAN+rVV10 relaxation in VASP, 6 runs (98 to 103 atoms): 179 to 412 s each on 16 vCPUs (AMD EPYC, Intel Xeon).", "r²SCAN response to a field in VASP, 4 runs (98 to 103 atoms): 482 to 956 s each on 16 vCPUs (AMD EPYC, Intel Xeon).", "r²SCAN+rVV10 force constants in VASP, 4 runs (98 to 103 atoms): 470 to 578 s each on 16 vCPUs (AMD EPYC).", "r²SCAN+rVV10 elastic constants in VASP, 6 runs (98 to 103 atoms): 525 to 834 s each on 16 vCPUs (AMD EPYC).", "HSE06 levels in VASP, 4 runs (98 to 103 atoms): 80 to 139 s each on 16 vCPUs (AMD EPYC, Intel Xeon).", "r²SCAN optical spectrum in VASP, 4 runs (98 to 103 atoms): 331 to 676 s each on 16 vCPUs (AMD EPYC, Intel Xeon).", "melt and quench on the learned potential PET-MAD-S 1.6 (103 atoms): 5,330 s on 4 vCPUs (AMD EPYC)."]}